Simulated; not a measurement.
{"formula": "AgPO3", "space_group": "P2_1/c", "property": "point defect", "of": {"defect": "Li on Ag's site"}, "method": {"name": "r²SCAN supercell at one k-point, searched from several starting structures in PBEsol, corrected for its size, and set against HSE06's band edges", "program": "VASP 6.6.1, with our DFT code for the band edges and the permittivity, and pydefect 0.10.1 for the correction"}, "notes": ["Charges from +2 to −2 were calculated, in a supercell of 80 atoms whose images lie 10.4 Å apart. There, at one mean-value k-point, away from Γ, VASP relaxed 15 defect structures with PBEsol, and then, with r²SCAN, the best at each charge that the defect held. A relaxation stops, often at its first step in the second functional, once it is predicted to gain under 4 meV more in the first or 8 meV in the second, and that gain is counted. One that runs out of steps may have up to 50 meV left. The size correction (after Kumagai and Oba) uses a static permittivity of 7.1 to 10.5 by axis.", "O₂ is taken as no richer than at 1000 K and 1 bar, and all else is at 0 K.", "An electron that might trap itself beside it wasn't sought. Only the nearest neighbours are listed, so longer bonds may be left out. HSE06 often makes so wide a gap too narrow, by a few tenths of an eV or, in the widest, by over 2 eV, so levels may lie further from one edge or both than is given, and one just inside the true gap may be missed. The edges' error also passes into the formation energies of charged states, and of those with a shallow or localised carrier.", "The remaining notes are on the crystal's structure and ground state.", "A crystal with this formula and space group has been made, but this one began from another, predicted structure, and needn't have the same arrangement of atoms.", "r²SCAN puts Cu's and Ag's filled d levels too high, so such a compound's gap is typically 0.8 to 1.5 eV too narrow, and can close."], "caution": "Some of these results are doubtful; see the notes after them.", "values": {"host_band_gap_eV": 3.82, "stable_charges": [0], "transition_levels": [], "formation_energy_with_fermi_level_at_valence_band_top_eV": {"0": 0.52}, "formation_energy_with_fermi_level_in_mid_gap_eV": 0.52, "growth_for_these_energies": {"favours_the_defect": "most", "chemical_potentials_from_elements_at_0_K_eV": {"Li": -3.81, "Ag": 0.0}, "in_equilibrium_with": ["solid LiPO₃ from the Materials Project"]}}, "structure": {"cell": {"a": 5.825, "b": 4.278, "c": 11.272, "beta": 109.72}, "sites": [["Ag", "4e", 0.1685, 0.139, 0.4222], ["P", "4e", 0.3563, 0.6277, 0.6709], ["O", "4e", 0.1174, 0.4928, 0.6679], ["O", "4e", 0.4335, 0.6309, 0.2868], ["O", "4e", 0.3842, 0.7256, 0.0565]], "relaxed_in": "r²SCAN", "starting_structure": "a calculated one from the Alexandria database"}, "ground_state": {"method": "r²SCAN", "program": "our DFT code", "energy_above_hull_meV_per_atom": 14, "magnetic_order": "none"}, "notes_on_the_results": {"notes": ["Aligned by the mean electrostatic potential, HSE06's valence-band top lies 0.89 eV below r²SCAN's, and its conduction-band bottom 0.42 eV above r²SCAN's, whose gap is 2.51 eV with the supercell's settings. Unless it is said below, a deep level stays put while those edges move, so its depth changes by that edge's shift.", "At a charge of 0, it has 3 O at 2.03 Å, where Ag had 3 O at 2.24 to 2.56 Å, and lies 0.4 Å off the site. At a charge of +1 the defect has the localised hole. It is shared by two Ag, which close from 3.26 to 2.86 Å and hold 40% and 36% of its orbital.", "The following capture's numbers are only for information, and aren't settled, since the energy of one of its two charges isn't. At a charge of +1 the defect can capture an electron from the conduction-band bottom, which frees 3.06 eV. The atoms then move, by 6.0 amu^½ Å in mass-weighted distance, and give 0.87 eV to phonons, so the emission peaks at 2.18 eV. Of that relaxation, 0.36 eV is the correction for the cell's size, mostly for the ions' polarisation beyond it. The motion and its forces are only those within the cell. By the forces that set off that motion, the phonons' mean energy is 64 meV, and so the Huang–Rhys factor is 14. That makes the band 0.56 eV wide at half its height in the cold, and 0.60 eV at 300 K. The two states' parabolas cross 1.4 eV up, which is the classical barrier to capture without light. Any error in HSE06's gap passes into these energies.", "A hole traps itself beside it by 0.77 eV, and in the perfect crystal by 0.66 eV, so the defect hardly binds it, and the energy and levels at a charge of +1 aren't counted.", "These numbers aren't settled, and are only for information. With the Fermi level at the valence-band top, the formation energy came out at −0.25 eV at a charge of +1. A localised carrier's energy is from an orbital of the distorted cell without it, and moves with its band edge from r²SCAN to HSE06. Counted from the valence-band top, the runs put the level (+1/0) at 0.77 eV.", "The remaining notes are on the crystal's structure and ground state.", "The crystal's relaxation moved far from the starting structure.", "The crystal lies 14 meV per atom above another structure of this formula, a measured one (COD 2229539) in space group P2_1/c too but with its atoms arranged differently."], "on_the_method": {"known_error": "This sort of defect wasn't checked systematically, but donors' levels deeper than 0.1 eV were 0.4 eV from measured ones on average, and anion vacancies' 0.6 eV; formation energies were 0.5 eV off for Schottky and Frenkel pairs, nearly all in halides, and a like calculation of neutral oxygen vacancies was 0.8 eV off."}}, "run_times": {"this_property": ["Our DFT code, r²SCAN single point (20 atoms, 36 k-points): 13 s on 4 vCPUs (Intel Xeon).", "Our DFT code, r²SCAN single point (20 atoms, 150 k-points): 10 s on 16 vCPUs (Intel Xeon).", "Our DFT code, HSE06 single point (20 atoms, 40 k-points): 70 s on 16 vCPUs (Intel Xeon).", "Our DFT code, r²SCAN single point with band energies (20 atoms, 80 k-points, bands at 4 k-points): 25 s on 4 vCPUs (Intel Xeon).", "Our DFT code, r²SCAN DFPT Γ-point phonons, permittivity and Born charges with their ground state (20 atoms, 60 k-points, further k-points of its own for the field's response): 87 s on 16 vCPUs (Intel Xeon).", "pydefect, finite-size charge corrections, 17 runs: 1 to 3 s each on 4 vCPUs (AMD EPYC), summing to 28 s.", "Its runs, timed or not, include those on the perfect crystal, and any on an element, but not those behind its hull of competing phases."]}}